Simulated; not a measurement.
{"formula": "Bi2Mo3O12", "space_group": "P2_1/c", "property": "the electronic and static permittivities, Born charges and optical vibrations at Γ", "method": {"name": "the dielectric response, starting from the crystal as relaxed in HSEsol", "program": "our DFT code", "run_in": "HSEsol", "by_quantity": ["birefringence: HSEsol, of the electrons alone, at long wavelengths; in size", "refractive index: HSEsol, of the electrons alone, at long wavelengths"], "in_general": "Perturbation theory gives the electronic permittivity and, except in most magnets, the Born charges. Where it can't take the ground state's functional, another stands in. Harmonic vibrations give the ions' part. Against measurements, r²SCAN's electronic permittivity was typically 5% off (HSE06's 2%), at worst 31% high or 66% low, and the top frequency 3%. Across 120 crystals, r²SCAN's static permittivity was typically 4% off below 20, and 21% above. Our DFT code gives the electrons' response and force constants. A repeat uses VASP. Our own scripts take slopes where runs give only forces or Berry phases, impose symmetry and sum rules, find the modes, and apply Gonze and Lee's formulas.", "caveats": ["Our DFT code calculated the response to a field and the vibrations at Γ by perturbation theory in HSEsol, for the relaxed crystal. The force constants come from a coarser k-mesh than usual, and are corrected by the change that r²SCAN shows between the two. The field's k-mesh was a little too coarse. So the response is corrected by two thirds of the change that r²SCAN shows from that mesh to a converged one, since HSE06's electronic permittivity changed by about that share in our tests.", "Those differ slightly, which adds to the error of any difference between the runs, and can by itself fail a check."]}, "structure": {"cell": {"a": 7.646, "b": 11.313, "c": 11.928, "beta": 114.96}, "sites": [["Bi", "4e", 0.0876, 0.1284, 0.4156], ["Bi", "4e", 0.2645, 0.6324, 0.7559], ["Mo", "4e", 0.0414, 0.6123, 0.4192], ["Mo", "4e", 0.2607, 0.1327, 0.8049], ["Mo", "4e", 0.4233, 0.6526, 0.1067], ["O", "4e", 0.0413, 0.2094, 0.8001], ["O", "4e", 0.0622, 0.0552, 0.2402], ["O", "4e", 0.1279, 0.21, 0.0791], ["O", "4e", 0.1296, 0.549, 0.5793], ["O", "4e", 0.1586, 0.0596, 0.6653], ["O", "4e", 0.2224, 0.6961, 0.1497], ["O", "4e", 0.2322, 0.7024, 0.4375], ["O", "4e", 0.2964, 0.563, 0.979], ["O", "4e", 0.2969, 0.0292, 0.9138], ["O", "4e", 0.3715, 0.2088, 0.4256], ["O", "4e", 0.4571, 0.0524, 0.2815], ["O", "4e", 0.4924, 0.1819, 0.8027]], "relaxed_in": "HSEsol", "starting_structure": "a calculated one from the Materials Project"}, "values": {"electronic_permittivity": 4.75, "static_permittivity": 23.5, "refractive_index": 2.179, "birefringence": 0.124, "lowest_optical_vibration_at_Γ_in_cm⁻¹": 38, "highest_vibration_at_Γ_without_the_longitudinal_shift_in_cm⁻¹": 1024, "highest_vibration_at_Γ_with_the_longitudinal_shift_in_cm⁻¹": 1024}, "notes_on_the_results": {"notes": ["Our DFT code calculated the response to a field and the vibrations at Γ by perturbation theory in HSEsol, for the relaxed crystal. The force constants come from a coarser k-mesh than usual, and are corrected by the change that r²SCAN shows between the two. The field's k-mesh was a little too coarse. So the response is corrected by two thirds of the change that r²SCAN shows from that mesh to a converged one, since HSE06's electronic permittivity changed by about that share in our tests. Uncorrected, its mean is 4.71.", "Electronic permittivity ε∞, with the ions held: 4.55 along b, and from 4.60 to 5.09 in the plane of a and c, with a mean of 4.75. Well below the gap and above the vibrations, the mean gives a refractive index of 2.179, and the birefringence is 0.124.", "Born charges in e, as means over directions, with their range over an element's sites: Bi +5.15 to +5.36, Mo +5.24 to +6.15, O −2.87 to −1.41.", "Static permittivity, with the ions free and the cell held: 19.6 along b, and from 16.4 to 34.4 in the plane of a and c, with a mean of 23.5. Of the 18.7 that the ions add to the mean, 2.69 comes from the vibration at 97 cm⁻¹ (kinetic energy 40% Bi, 32% Mo and 27% O) and 1.58 from that at 99 cm⁻¹ (40% O, 40% Mo and 20% Bi). The lowest vibration that adds 0.1 or more is at 40 cm⁻¹ (61% Bi, 22% Mo and 17% O), and adds 0.26. The polar vibrations' mean frequency, weighted by what each adds and taken over inverse squares, is 102 cm⁻¹.", "Optical vibrations at Γ, without the longitudinal shift, run from 38 to 1024 cm⁻¹, and number 201. The lowest one's kinetic energy is 66% Bi, 20% Mo and 14% O, and the highest one's 88% O and 12% Mo. With the field that a long polar wave brings, the polar vibrations reach 1023 cm⁻¹ at most, so the highest frequency is still the 1024 of one that isn't polar."]}, "run_times": {"this_calculation": ["Our DFT code, HSEsol DFPT Γ-point phonons with their ground state (68 atoms, 6 k-points): 5.6 h on 32 vCPUs (AMD EPYC).", "Our DFT code, r²SCAN DFPT Γ-point phonons with their ground state, 2 runs (68 atoms): 15 min (6 k-points) and 17 min (20 k-points) on 16 vCPUs (Intel Xeon).", "Our DFT code, HSEsol single point (68 atoms, 6 k-points): 7.7 min on 16 vCPUs (Intel Xeon).", "Our DFT code, HSEsol DFPT permittivity and Born charges with their ground state (68 atoms, 6 k-points): 1.7 h on 32 vCPUs (Intel Xeon).", "Our DFT code, r²SCAN DFPT permittivity and Born charges with their ground state (68 atoms, 6 k-points): 7.2 min on 16 vCPUs (AMD EPYC).", "Our DFT code, r²SCAN DFPT permittivity and Born charges with their ground state (68 atoms, 20 k-points, further k-points of its own for the field's response): 1.8 min on 16 vCPUs (Intel Xeon).", "Together these used 247 vCPU-hours."]}}